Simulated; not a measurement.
{"formula": "LaTc2Si2B", "space_group": "P4/mmm", "property": "optical response and colour of a metal", "method": {"name": "r²SCAN", "program": "dft", "known_error": "In our tests on 21 metals, its reflectance near 633 nm missed the measured one by 4 percentage points in the median, but by 19 to 28 in copper, TiN and AuAl₂, and in an earlier test by 38 in VN."}, "notes": ["The spectrum is that of independent particles, without local fields or spin–orbit coupling. The free electrons' damping isn't calculated, but taken as 0.1 eV. The transitions between bands are smeared by 0.1 eV, and their lifetimes, which would smooth peaks and dips, are left out.", "A reflectance is a flat surface's at normal incidence, and the colour is that of its mirror reflection in daylight. They and ε are means over polarisations. The film is free-standing and has that mean ε, and the sunlight is AM1.5G. The sphere is far smaller than the wavelength, and a value for a range is a mean over photon energy. The dip is the lowest clear local minimum from 390 to 750 nm, and its place is only rough.", "r²SCAN misplaces the f levels of La, so the transitions from or to them are unreliable.", "The lowest plasmon is taken as the first energy at which ε₁ rises through zero with an ε₂ under 2, or under 5 if that zero is sharp. The strongest peak of energy loss can lie far higher. Over 8 eV ε₁ often grazes zero, so the plasmon can be many eV wide, and another zero could have counted. Its energy hasn't been tested against measurement."], "values": {"unscreened_plasma_energy_of_free_electrons_eV": 2.22, "least_unscreened_plasma_energy_over_polarisations_eV": 2.02, "polarisation_of_plasmon_and_onset": "across c", "lowest_plasmon_eV": 16.48, "interband_onset_eV": null, "reflectance_percent": {"450 nm": 37, "550 nm": 46, "633 nm": 52, "650 nm": 53}, "permittivity_at_633_nm": {"ε1": 0.3, "ε2": 19}, "dip_in_reflectance": {"wavelength_nm": 440, "reflectance_percent": 36}, "interband_ε2": {"0.5 eV": 38, "0.75 eV": 32, "1 eV": 40, "1.25 eV": 34, "1.5 eV": 22, "2 eV": 17, "3 eV": 11, "5 eV": 12}, "colour_CIELAB": {"L*": 74, "a*": 2, "b*": 10, "C*": 10}, "sunlight_absorbed_by_an_opaque_piece_percent": 48, "daylight_through_a_10_nm_film_percent": 31, "width_of_hyperbolic_range_eV": 0.0, "absorption_of_a_small_sphere_in_water_um2_per_um3": {"400 to 700 nm": 15, "700 to 1350 nm": 4.9}, "mean_interband_ε2_from_800_to_2500_nm": 33}, "structure": {"cell": {"a": 4.232, "c": 5.404}, "sites": [["La", "1a", 0, 0, 0], ["Tc", "2e", 0, 0.5, 0.5], ["Si", "2h", 0.5, 0.5, 0.2424], ["B", "1b", 0, 0, 0.5]], "relaxed_in": "r²SCAN", "starting_structure": "a calculated one from the Alexandria database"}, "ground_state": {"method": "r²SCAN", "program": "dft", "energy_above_hull_meV_per_atom": 0, "magnetic_order": "none"}, "notes_on_the_results": {"notes": ["The free electrons' plasma energy is 2.22 eV (2.3 across c and 2.0 along c). The plasmon is given for light polarised across c, where the crystal conducts best. That polarisation's ε₁ first rises through zero at 0.40 eV, but with an ε₂ of 49 that is too damped to count as a plasmon. The lowest zero that is sharp, or has little loss, is the plasmon at 16.48 eV.", "Up to 8 eV, the mean ε₂ of the transitions between bands has local peaks of 40 at 1.0 eV and 14 at 3.5 eV. For light polarised across c, the ε₂ of the transitions between bands is already over 1 at 0.3 eV, the lowest energy that is looked at, so no onset is given. A clear window, in which it stays under 1 just above the plasmon, is looked for only where the plasmon lies under 5 eV.", "At 633 nm, by axis, ε is 1.5 + 17i across c and −2.0 + 21i along c. Depending on the polarisation, it reflects 50% across c and 56% along c, a contrast of 6 points.", "Between 0.5 and 5 eV, a small sphere of it in water absorbs with its most prominent peak at 2.64 eV, where its cross-section for each volume is 18 μm² per μm³ and ε is 3.9 + 7.8i for the polarisation that absorbs most. By 5 eV that cross-section has risen further, to 35. The sphere's plasmon needs ε₁ near −3.5 and a small ε₂.", "From 1.87 eV to 2.34 eV, ε₁ is negative for one polarisation and positive for another, and that is the widest of several such stretches. But to count as hyperbolic it has to be larger in size than ε₂ in both, and no such range is 0.05 eV wide. Within that stretch it comes nearest at 2.16 eV, where ε is 3.0 + 15i across c and −3.1 + 14i along c."]}, "run_times": {"this_property": ["r²SCAN single point with independent-particle optics (6 atoms, 600 k-points, 150-point k-mesh for the optics, 79 bands, k·p interpolation between the k-points): 64 s on 4 vCPUs (Intel Xeon)."]}}